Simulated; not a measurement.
{"formula": "CdFe2O4", "space_group": "Fd-3m", "property": "the gap and the moments in a hybrid functional", "method": {"name": "a hybrid functional, starting from the crystal as relaxed in r²SCAN+U (U = 2.5 eV on Fe)", "program": "dft", "settings": {"hybrid": "B3LYP"}, "run_in": "B3LYP", "as_run": ["The DFT code calculated the crystal as relaxed in r²SCAN+U, with no atom moved and in its magnetic order, in B3LYP, which has 20% exact exchange at every range, with parameters fitted to molecules."], "in_general": "Bands and any moments are made self-consistent in the hybrid from the ground state's magnetic order, with atoms held and without spin–orbit coupling. The less a crystal screens, the more exact exchange it needs. In our tests against 125 nonmagnetic solids' measured gaps, HSE06 was mostly nearer where PBE0 gave under 5 eV, which averaged 0.5 too wide. PBE0 was nearer above. Beyond 6.5 eV both fell short. The DFT code gives the levels and the moments, and our own scripts find the band edges among them."}, "notes": ["The DFT code calculated the crystal as relaxed in r²SCAN+U, with no atom moved and in its magnetic order, in B3LYP, which has 20% exact exchange at every range, with parameters fitted to molecules."], "structure": {"origin_choice": 2, "cell": {"a": 8.733}, "sites": [["Cd", "8a", 0.125, 0.125, 0.125], ["Fe", "16d", 0.5, 0.5, 0.5], ["O", "32e", 0.2673, 0.2673, 0.2673]], "relaxed_in": "r²SCAN+U (U = 2.5 eV on Fe)", "starting_structure": "a calculated one from the Materials Project"}, "values": {"band_gap_by_B3LYP_in_eV": 3.3}, "notes_on_the_results": {"notes": ["Band gap (B3LYP): 3.30 eV, indirect. The least direct gap is 3.37 eV. That is in the zone of the magnetic cell, which is twice as large as the crystal's primitive cell and folds its bands. r²SCAN+U's own gap is 2.40 eV, and its least direct gap is 2.45 eV.", "Moments in B3LYP: Fe 3.99 (4.02 before) μB, with a net moment of 0.00 μB per formula unit."]}, "run_times": {"this_calculation": ["B3LYP single point with band energies (28 atoms, 32 k-points, bands at 3 k-points, spin-polarised): 2.8 min on 16 vCPUs (Intel Xeon)."]}}